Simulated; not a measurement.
{"formula": "Rb3GdSi2O7", "space_group": "P6_3/mmc", "property": "relaxed structure and formation energy", "method": {"name": "r²SCAN", "program": "dft", "known_error": "On oxides and halides in our tests, it missed measured formation enthalpies by 0.07 eV per atom and volumes by 1% on average. Its competing phases and elements may have used any of our builds. Put on one zero, their energies agreed within 0.13 meV per atom in nine of ten, but about one magnetic run in fifty ended in another state."}, "notes": ["A learned potential took the relaxation's first steps, and DFT finished it. No distortion of lower symmetry was looked for, except any that an order of spins or orbitals brings, so the crystal may be unstable against one.", "The hull is built from a list of measured and predicted phases of these elements, in the same method. Most of those were relaxed by a learned potential and then loosely by DFT, which in a few left the potential's cell as it was.", "A label such as Rb1 counts that element's sites, in the structure's order.", "Our list of phases has no other structure of this formula, so none was compared.", "The gap in r²SCAN is typically 20 to 30% too narrow, by our tests.", "r²SCAN can choose the wrong magnetic order, or give one to a crystal that really has none."], "caution": "Some of these results are doubtful; see the notes after them.", "values": {"formation_energy_eV_per_atom": -2.882, "energy_above_hull_meV_per_atom": 0, "cohesive_energy_eV_per_atom": 5.61, "band_gap_eV": 4.27, "gap_is_direct": true, "least_direct_gap_eV": 4.27, "density_g_per_cm3": 4.5, "volume_Å3_per_atom": 16.51, "magnetic_order": "ferromagnetic", "kind_of_order_is_decided_in_this_method": false, "net_moment_μB_per_formula_unit": 7.0, "dimensions_of_bonding": 3, "is_polar": false, "nearest_neighbours_Å": {"Si–O": 1.63, "Gd–O": 2.31, "Rb–O": 2.87}, "neighbours": {"Rb1": "9 O (6 at 2.87 and 3 at 3.41 Å)", "Rb2": "9 O (6 at 2.96 and 3 at 3.14 Å)", "Gd": "6 O at 2.31 Å [GdO₆ octahedron]", "Si": "4 O (3 at 1.63 and 1 at 1.67 Å) [SiO₄ tetrahedron]", "O1": "2 Si at 1.67 Å (180° apart) and 3 Rb at 3.41 Å", "O2": "1 Si at 1.63 Å, 1 Gd at 2.31 Å and 4 Rb (1 at 2.87, 2 at 2.96 and 1 at 3.14 Å)"}, "shortest_distances_of_other_pairs_Å": {"Rb–Si": 3.25, "Si–Si": 3.33, "Rb–Gd": 3.55, "Gd–Si": 3.9}, "lowest_mixture_of_other_formulas": [{"formula": "Rb2SiO3", "space_group": "P2_1/c", "share_of_atoms": 0.692, "formation_energy_eV_per_atom": -2.498, "structure_is_from": "the Materials Project"}, {"formula": "Gd2SiO5", "space_group": "P2_1/c", "share_of_atoms": 0.308, "formation_energy_eV_per_atom": -3.57, "structure_is_from": "the Materials Project"}], "energy_above_that_mixture_meV_per_atom": -54}, "structure": {"cell": {"a": 5.908, "c": 14.205}, "sites": [["Rb", "2b", 0, 0, 0.25], ["Rb", "4f", "1/3", "2/3", 0.596], ["Gd", "2a", 0, 0, 0], ["Si", "4f", "1/3", "2/3", 0.1327], ["O", "2c", "1/3", "2/3", 0.25], ["O", "12k", 0.1826, 0.3652, 0.0962]], "relaxed_in": "r²SCAN", "before_relaxation": {"source": "a guess, made by putting other elements into another crystal's structure, and relaxing or resizing it with learned potentials", "space_group": "P6_3/mmc", "cell": {"a": 5.912, "c": 14.184}, "sites": [["Rb", "2b", 0, 0, 0.25], ["Rb", "4f", "1/3", "2/3", 0.5959], ["Gd", "2a", 0, 0, 0], ["Si", "4f", "1/3", "2/3", 0.1327], ["O", "2c", "1/3", "2/3", 0.25], ["O", "12k", 0.1823, 0.3646, 0.0964]]}}, "notes_on_the_results": {"notes": ["The lowest orders that were compared lie within 1 meV per magnetic atom of each other, so in this method the crystal would order only below about 10 K, if at all, unless other pairs of spins couple more strongly.", "Through its 6 O, Gd shares corners with 6 Si. Through its 4 O, Si shares corners with 3 Gd and 1 Si (Si–O–Si 180°). That count leaves out Rb.", "The formation energy is relative to bcc Rb, ferromagnetic hcp Gd, diamond Si and O₂ molecules.", "The relaxed crystal is itself among the listed phases, one built by analogy with a form of K₃LuSi₂O₇.", "The magnetic order is undecided, since the lowest states are too close to rank with confidence.", "The band gap is direct, at Γ. Both edges of the gap belong to the majority spin."]}, "run_times": {"relaxation_and_ground_state": ["The learned potential PET-OMat, first guess at the structure, which DFT may not use (26 atoms): 9 s on 4 vCPUs (AMD EPYC).", "r²SCAN single point, 3 runs (26 atoms, 32 k-points, spin-polarised): from 22 s (light settings) to 41 s on 4 vCPUs (Intel Xeon), summing to 87 s.", "r²SCAN single point, 6 runs (spin-polarised): from 10 s (26 atoms, 147 k-points) to 19 s (52 atoms, 16 k-points, light settings) on 16 vCPUs (AMD EPYC), summing to 83 s.", "r²SCAN relaxation (26 atoms, 32 k-points, spin-polarised, 4 steps): 10 s on 16 vCPUs (AMD EPYC).", "r²SCAN single point with band energies, 2 runs (26 atoms, 147 k-points, spin-polarised): 10 s (bands at 4 k-points) and 17 s (bands at 40 k-points) on 16 vCPUs (AMD EPYC).", "Together these used 38 vCPU-minutes."]}}